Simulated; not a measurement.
{"material": "amorphous Hf₆₀La₂₇Si₁₃ oxide", "nominal_atomic_percent": {"Hf": 20.94, "La": 9.42, "O": 65.1, "Si": 4.54}, "how_its_cells_were_made": "The learned potential PET-MAD-S 1.6 cooled 6 melts of about 101 atoms (starting temperature 4400 to 4500 K) at 96 to 99 K/ps, with its pressure corrected to DFT's, to 45% of their starting temperature, and then to 300 K in a few ps. VASP, in r²SCAN+rVV10 without spin, then relaxed each glass's atoms and volume at 0 K. Springs kept the hot anions from pairing. So fast a quench leaves more disorder than a real glass has, and the composition may really crystallise or unmix.", "cell": "Number 6 of 6. One cell's values scatter about the glass's.", "atoms_in_the_cell": {"Hf": 22, "La": 10, "O": 67, "Si": 4}, "structure": {"method": "A learned potential's quench, last relaxed in r²SCAN+rVV10 by our DFT code.", "cubic_cell_side_angstrom": 11.241, "positions_angstrom": {"Hf": [[0.02, 6.62, 6.72], [8.08, 1.14, 2.77], [8.44, 1.38, 6.06], [8.81, 4.76, 1.76], [10.09, 9.45, 7.7], [2.54, 4.31, 6.56], [3.08, 2.64, 9.71], [10.14, 3.78, 7.4], [8.52, 10.54, 10.63], [6.3, 9.43, 1.02], [0.29, 8.68, 10.61], [6.03, 1.08, 9.39], [3.07, 10.65, 9.01], [7.21, 9.37, 4.6], [6.35, 3.48, 4.13], [1.1, 0.72, 6.68], [0.27, 1.03, 9.93], [3.19, 6.86, 8.78], [6.25, 3.55, 7.29], [8.68, 2.54, 10.69], [5.69, 4.43, 10.5], [5.48, 6.52, 6.21]], "La": [[10.5, 7.49, 2.88], [4.15, 1.83, 1.68], [0.37, 3.25, 4.07], [6.14, 8.94, 8.61], [8.46, 6.52, 10.12], [2.98, 7.94, 0.96], [5.79, 6.49, 2.65], [0.55, 4.73, 10.41], [2.49, 8.39, 5.48], [4.91, 0.35, 5.9]], "O": [[2.66, 10.59, 6.92], [6.21, 1.92, 2.77], [7.26, 6.9, 7.58], [1.35, 10.42, 10.3], [8.31, 3.16, 7.11], [8.17, 2.57, 4.47], [5.28, 2.65, 5.61], [7.78, 10.96, 1.39], [10.44, 2.71, 9.17], [4.91, 2.81, 8.73], [1.37, 2.45, 10.85], [10.09, 9.64, 0.17], [5.21, 7.79, 0.85], [8.7, 2.65, 1.53], [2.5, 4.75, 4.56], [9.43, 9.4, 3.96], [2.07, 6.32, 7.07], [4.44, 4.97, 7.06], [8.06, 1.04, 9.48], [6.71, 1.36, 7.29], [7.55, 8.57, 10.89], [3.96, 3.58, 0.0], [9.35, 5.53, 6.25], [2.23, 3.34, 2.48], [10.24, 8.01, 9.28], [3.53, 8.78, 9.6], [4.5, 6.96, 4.64], [7.41, 4.92, 3.16], [6.93, 8.61, 2.74], [4.91, 10.96, 8.24], [10.46, 4.83, 2.88], [9.47, 4.42, 10.99], [2.8, 9.12, 3.15], [9.94, 0.76, 3.75], [4.54, 10.42, 1.63], [6.56, 2.5, 10.9], [0.66, 7.91, 1.18], [0.52, 10.64, 5.12], [0.67, 8.5, 7.33], [9.19, 6.63, 1.19], [4.68, 4.13, 3.08], [10.65, 5.42, 8.53], [7.36, 0.17, 4.57], [9.91, 0.95, 11.11], [11.04, 11.21, 8.18], [6.45, 9.5, 6.4], [6.61, 4.84, 5.74], [3.92, 0.84, 10.35], [9.47, 7.93, 6.49], [3.13, 5.97, 2.17], [10.54, 2.0, 6.28], [1.66, 6.92, 10.15], [3.5, 0.52, 3.63], [7.4, 7.25, 5.05], [1.96, 1.24, 8.56], [2.21, 4.16, 8.66], [7.03, 4.51, 9.0], [2.09, 2.33, 6.05], [9.38, 10.74, 6.1], [8.43, 9.82, 8.71], [6.88, 5.28, 0.54], [4.61, 6.01, 9.79], [4.33, 7.78, 7.32], [0.55, 7.18, 4.87], [5.09, 9.82, 4.24], [6.29, 10.65, 10.5], [0.44, 4.49, 6.21]], "Si": [[10.21, 10.66, 4.63], [3.94, 10.27, 3.16], [8.32, 6.78, 6.33], [3.1, 4.61, 3.05]]}}, "density": {"method": "The volume that VASP's r²SCAN+rVV10 gave after the learned potential's quench.", "known_error": "It was 4% from the measured density (root mean square) in 45 oxide glasses and dense films.", "g_per_cm3": 7.6}, "thermal_conductivity": {"method": "Calculated by the harmonic theory of Allen and Feldman, in r²SCAN+rVV10 without spin, by our plane-wave PAW DFT code. That relaxed the cell's atoms again at its volume, to 0.003 eV/Å, and found its force constants by perturbation theory, at 500 eV and Γ. They were interpolated to 4×4×4 wavevectors, with the long-ranged forces of the Born charges. A mode's diffusivity sums its couplings to the others by the heat flux, and we gave that sum's delta function a Gaussian's standard deviation of 1 meV, which is four spacings of the lower half of the modes. The modes have Bose–Einstein statistics, and the structure is frozen at every temperature. Anharmonicity, the long free paths of sound waves, any electrons' heat and a film's interfaces are left out.", "known_error": "It usually reads low, and it failed its check on films. For about 55 bulk oxide glasses at room temperature, it gave a median 0.8 of the measured value, and 0.65 to 1.1 for eight in ten. About a quarter of those were measured as diffusivities, which we multiplied by our own heat capacities. For 19 oxide and nitride films the median was 0.8 too, but that range was 0.5 to 1.6, and it predicted the changes between one laboratory's films no better than assuming none. In–Zn and In–Ga–Zn oxides read 0.45 to 0.75, and no oxide of Hf or Zr could be checked. Other temperatures are nearly unchecked, and the cold values can be much lower still, as Si₃N₄'s was at 100 K.", "cautions": ["Some of these results are doubtful; see the notes after them."], "at_300_k_w_per_m_k": 0.692, "along_x_y_and_z_at_300_k_w_per_m_k": [0.747, 0.716, 0.612], "by_temperature_w_per_m_k": {"100 K": 0.363, "150 K": 0.487, "200 K": 0.579, "250 K": 0.645, "300 K": 0.692, "400 K": 0.749, "500 K": 0.781, "600 K": 0.801}, "notes_on_the_results": {"cautions": ["In this cell, some interpolated modes away from Γ are imaginary, and are left out."]}}, "dielectric_response": {"method": "Perturbation theory in r²SCAN+rVV10 by our DFT code, on a shifted 2×2×2 mesh, with the ions' part from the harmonic modes at Γ. One soft mode can dominate that part in a cell.", "known_error": "These weren't themselves checked against measurements. In 356 oxide cells both constants were a median 2% above those of a method in VASP, whose static constant erred by about 25% against measured oxides. That one was 1.6 to 1.8 times too high for five of nine films with much La or Zr, and only 0.4 to 0.6 of the four highest measured constants, those of Nb₂O₅, SrTa₂O₆, LaLuO₃ and a bismuth borate.", "electronic_dielectric_constant": 4.0, "static_dielectric_constant": 18.6, "mean_born_charges_e": {"Hf": 4.82, "La": 4.22, "O": -2.41, "Si": 3.28}}, "run_times": ["r²SCAN+rVV10 relaxation, perturbation theory with a field and Allen–Feldman sums in our DFT code (103 atoms): 955 s on 16 vCPUs (AMD EPYC)."]}